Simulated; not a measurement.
{"formula": "RbCdCl3", "space_group": "Pnma", "property": "point defect", "of": {"defect": "Rb on Cd's site"}, "method": {"name": "HSE06 supercell at one k-point, with the atoms held where r²SCAN+rVV10 left them after a search in PBEsol, and corrected for its size", "program": "VASP 6.6.1, with our DFT code for the band gap and the permittivities, and pydefect 0.10.1 for the correction", "known_error": "This sort of defect wasn't checked systematically, but donors' levels deeper than 0.1 eV were 0.3 eV from measured ones on average, and anion vacancies' 0.5 eV; it binds localised holes less deeply than our study in r²SCAN, by up to 2 eV in the widest gaps."}, "notes": ["Charges from +3 to −1 were calculated, in a supercell of 60 atoms whose images lie 9.7 Å apart. There, at one mean-value k-point, away from Γ, VASP relaxed 17 defect structures with PBEsol, and then, with r²SCAN+rVV10, the best at each charge that the defect held. A relaxation stops, often at its first step in the second functional, once it is predicted to gain under 4 meV more in the first or 8 meV in the second, and that gain is counted. One that runs out of steps may have up to 50 meV left. The size correction (after Kumagai and Oba) uses a static permittivity of 5.5 to 7.6 by axis.", "Only the nearest neighbours are listed, so longer bonds may be left out.", "The remaining notes are on the crystal's structure and ground state.", "The gap of a halide in r²SCAN+rVV10 is typically 25 to 35% too narrow, by our tests."], "caution": "Some of these results are doubtful; see the notes after them.", "values": {"host_band_gap_eV": 5.12, "stable_charges": null, "transition_levels": [{"charges": "+2/0", "above_valence_band_eV": null, "below_conduction_band_eV": null}, {"charges": "0/-1", "above_valence_band_eV": 0.97, "below_conduction_band_eV": 4.15}]}, "structure": {"cell": {"a": 8.882, "b": 4.017, "c": 14.893}, "sites": [["Rb", "4c", 0.0745, 0.25, 0.1736], ["Cd", "4c", 0.334, 0.25, 0.9434], ["Cl", "4c", 0.2125, 0.25, 0.7909], ["Cl", "4c", 0.331, 0.25, 0.5043], ["Cl", "4c", 0.4737, 0.25, 0.1012]], "relaxed_in": "r²SCAN+rVV10", "starting_structure": "a measured one from the Crystallography Open Database"}, "ground_state": {"method": "r²SCAN+rVV10", "program": "our DFT code", "energy_above_hull_meV_per_atom": 0, "magnetic_order": "none"}, "notes_on_the_results": {"notes": ["VASP then ran HSE06 on three of the defect's structures and on the perfect cell, with the atoms held. Those are the states that were stable in r²SCAN or might become so, and the hybrid hasn't tested any other charge. The valence-band top is the perfect cell's highest level, moved by r²SCAN's step from its k-point to the true top, and the gap of 5.1 eV is HSE06's by our DFT code.", "As the Fermi level rises through the gap, the defect's charge seems to go from +2 to 0, then −1. (+2/0) isn't settled: at a charge of +1, a further electron may well be held like the one before it, but this method can't show by how much. Whatever that state's energy, the charges +2 and 0 cross 0.42 eV above the valence-band top and 4.70 eV below the conduction-band bottom. The charge of 0 may not be stable at all, since the state at a charge of +1 may lie lower. (0/−1) lies 0.97 eV above the valence-band top and 4.15 eV below the conduction-band bottom.", "Counting from the valence-band top, the study from r²SCAN+rVV10's energies, in the same gap, has (0/−1) at 1.78 eV. That study's energy at a charge of 0 isn't plain r²SCAN's, whose self-interaction tends to spread a carrier. The trapped hole's energy is taken from its orbital, as calculated in the same structure without that carrier.", "At a charge of −1, it has 6 Cl at 2.97 to 3.10 Å, where Cd had 6 Cl at 2.52 to 2.72 Å, and lies 0.3 Å off the site. At a charge of 0, with one unpaired electron and 95% of the atoms' spin on two Cl, it has 6 Cl at 2.96 to 3.25 Å, where Cd had 6 Cl at 2.52 to 2.72 Å, and lies 0.3 Å off the site, and 2 Cl atoms have moved 0.5 to 0.7 Å away from the defect's site. At a charge of +2, with one unpaired electron and 92% of the atoms' spin on two Cl, it has 9 Cl at 3.04 to 3.69 Å, 1 Cd at 3.64 Å and 1 Rb at 3.68 Å, where Cd had 6 Cl at 2.52 to 2.72 Å, and lies 1.7 Å off the site, and 2 Cl atoms have moved 1.8 to 2.1 Å off their sites, and two Cl have formed a bond of 2.01 Å.", "With self-interaction taken out, the study in r²SCAN traps a hole 1.78 eV from the valence-band top, at a charge of 0. Methods can differ by half an eV or more on such a carrier, even on one structure.", "No starting structure put a second hole into the first one's distortion, so a state with two may lie lower than any here, which would deepen its level or add one.", "HSE06 often makes so wide a gap too narrow, by a few tenths of an eV or, in the widest, by over 2 eV, so levels may lie further from one edge or both than is given, and one just inside the true gap may be missed.", "The remaining notes are on the crystal's structure and ground state.", "Learned potentials relaxed some other structures of this formula and put them higher, and DFT didn't calculate them, so one may still be lower."]}, "run_times": {"this_property": ["Our DFT code, r²SCAN single point, 2 runs (20 atoms): 18 s (20 k-points) and 30 s (84 k-points) on 4 vCPUs (AMD EPYC).", "Our DFT code, r²SCAN single point with band energies, 2 runs (20 atoms, 20 k-points): 10 s (bands at 22 k-points) and 18 s (bands at 61 k-points) on 16 vCPUs (AMD EPYC).", "Our DFT code, HSE06 single point with band energies (20 atoms, 18 k-points, bands at 2 k-points): 2.5 min on 16 vCPUs (AMD EPYC).", "Our DFT code, r²SCAN single point with band energies (20 atoms, 32 k-points, bands at 4 k-points): 23 s on 4 vCPUs (AMD EPYC).", "Our DFT code, r²SCAN DFPT Γ-point phonons, permittivity and Born charges with their ground state (20 atoms, 20 k-points, further k-points of its own for the field's response): 61 s on 16 vCPUs (AMD EPYC).", "pydefect, finite-size charge corrections, 28 runs: 2 to 4 s each on 4 vCPUs, summing to 67 s.", "Its runs, timed or not, include those on the perfect crystal, and the semilocal search for the defect's structures."]}}